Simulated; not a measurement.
{"formula": "In2TeSe4", "space_group": "I4/m", "property": "point defect", "of": {"defect": "In vacancy"}, "method": {"name": "HSE06 supercell at one k-point, with the atoms held where r²SCAN+rVV10 left them after a search in PBEsol, and corrected for its size", "program": "VASP 6.6.1, with our DFT code for the band gap and the permittivities, and pydefect 0.10.1 for the correction", "known_error": "This sort of defect wasn't checked systematically, but donors' levels deeper than 0.1 eV were 0.3 eV from measured ones on average, and anion vacancies' 0.5 eV."}, "notes": ["Charges from +3 to −1 were calculated, in a supercell of 56 atoms whose images lie 12.8 Å apart. There, at one mean-value k-point, away from Γ, VASP relaxed 18 defect structures with PBEsol, and then, with r²SCAN+rVV10, the best at each charge that the defect held. A relaxation stops, often at its first step in the second functional, once it is predicted to gain under 4 meV more in the first or 8 meV in the second, and that gain is counted. One that runs out of steps may have up to 50 meV left. The size correction (after Kumagai and Oba) uses a static permittivity of 10 to 23 by axis.", "The remaining notes are on the crystal's structure and ground state.", "The gap in r²SCAN+rVV10 is typically 20 to 30% too narrow, by our tests."], "caution": "Some of these results are doubtful; see the notes after them.", "values": {"stable_charges": null, "transition_levels": null}, "structure": {"cell": {"a": 7.566, "c": 6.965}, "sites": [["In", "4d", 0, 0.5, 0.25], ["Te", "2a", 0, 0, 0], ["Se", "8h", 0.1891, 0.3236, 0]], "relaxed_in": "r²SCAN+rVV10", "starting_structure": "a calculated one from the Alexandria database"}, "ground_state": {"method": "r²SCAN+rVV10", "program": "our DFT code", "energy_above_hull_meV_per_atom": 0, "magnetic_order": "none"}, "notes_on_the_results": {"notes": ["VASP then ran HSE06 on five of the defect's structures and on the perfect cell, with the atoms held. Those are the states that were stable in r²SCAN or might become so, and the hybrid hasn't tested any other charge. The valence-band top is the perfect cell's highest level, moved by r²SCAN's step from its k-point to the true top, and the gap of 2.1 eV is HSE06's by our DFT code. These values leave out spin–orbit coupling, which hardly changes the ground state's gap.", "Its levels in HSE06 aren't settled, since not every run finished soundly.", "Counting from the valence-band top, the study from r²SCAN+rVV10's energies, in the same gap, has (+1/0) at 0.16 eV; (0/−1) at 0.43 eV.", "These further numbers aren't settled. By HSE06's own states, at +3 and +1, the charge is +1 throughout the gap."]}, "run_times": {"this_property": ["Our DFT code, r²SCAN single point, 2 runs (7 atoms): 5 s (45 k-points) and 33 s (192 k-points) on 4 vCPUs (Intel Xeon Platinum 8488C).", "Our DFT code, r²SCAN single point with band energies, 5 runs (7 atoms): from 5 s (45 k-points, bands at 43 k-points) to 15 s (45 k-points, bands at 57 k-points) on 4 vCPUs, summing to 53 s.", "Our DFT code, HSE06 single point with band energies (7 atoms, 45 k-points, bands at 7 k-points): 72 s on 16 vCPUs (Intel Xeon).", "Our DFT code, r²SCAN DFPT Γ-point phonons, permittivity and Born charges with their ground state (7 atoms, 72 k-points, 6×6×6 k-mesh for the density and further k-points of its own for the field's response): 3.3 min on 4 vCPUs (Intel Xeon Platinum 8375C).", "pydefect, finite-size charge corrections, 19 runs: 1 to 3 s each on 4 vCPUs, summing to 45 s.", "Its runs, timed or not, include those on the perfect crystal, and the semilocal search for the defect's structures."]}}